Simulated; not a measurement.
{"formula": "C24H26CuO4", "space_group": "P-1", "property": "relaxed structure and formation energy", "method": {"name": "r²SCAN+rVV10", "program": "dft", "known_error": "On molecular and organic crystals with hydrogen in our tests, none with a Hubbard U, it put 14 formation energies 0.1 eV per atom below their measured enthalpies, and made volumes 5% too small, on average. Its competing phases and elements may have used any of our builds. Put on one zero, their energies agreed within 0.13 meV per atom in nine of ten, but about one magnetic run in fifty ended in another state."}, "notes": ["The hull is built from a list of measured and predicted phases of these elements, in the same method. Most of those were relaxed by a learned potential and then loosely by DFT, which in a few left the potential's cell as it was.", "In our tests the cohesive energies of 22 transition metals missed by 0.4 eV per atom on average, and a compound carries its elements' errors in proportion.", "The formation energy leaves out zero-point energy, which matters with so much hydrogen.", "The cohesive energy is relative to free atoms, and not to free molecules.", "An organic compound can lie far above the hull and still keep, since its bonds change only over high barriers.", "The groups are judged by their atoms' distances, and leave out bonds to metals.", "A label such as H1 counts that element's sites, in the structure's order.", "The formation energy is relative to fcc Cu, H₂ molecules, graphite and O₂ molecules.", "Our list of phases has no other structure of this formula, so none was compared.", "r²SCAN binds monovalent Cu in oxides too weakly against divalent Cu and the metal, by about 0.1 eV for each Cu atom in our test against measurement. So it makes Cu₂O unstable against CuO and Cu, though the real one is stable.", "Without a U, the gap in r²SCAN+rVV10 of a compound with moments on an open d shell can be several times too narrow.", "r²SCAN+rVV10 can choose the wrong magnetic order, or give one to a crystal that really has none."], "caution": "Some of these results are doubtful; see the notes after them.", "structure": {"cell": {"a": 4.783, "b": 9.755, "c": 11.566, "alpha": 112.25, "beta": 99.4, "gamma": 97.11}, "sites": [["Cu", "1a", 0, 0, 0], ["H", "2i", 0.0433, 0.2993, 0.2823], ["H", "2i", 0.0578, 0.3338, 0.1467], ["H", "2i", 0.0948, 0.8486, 0.2957], ["H", "2i", 0.1663, 0.5871, 0.1925], ["H", "2i", 0.1251, 0.9376, 0.7136], ["H", "2i", 0.22, 0.092, 0.5469], ["H", "2i", 0.1744, 0.7241, 0.0561], ["H", "2i", 0.2068, 0.7715, 0.6081], ["H", "2i", 0.3073, 0.5656, 0.9666], ["H", "2i", 0.4053, 0.5588, 0.6095], ["H", "2i", 0.4645, 0.2967, 0.5002], ["H", "2i", 0.4394, 0.9492, 0.6517], ["H", "2i", 0.48, 0.3013, 0.8806], ["C", "2i", 0.0109, 0.2393, 0.6807], ["C", "2i", 0.0263, 0.6128, 0.2595], ["C", "2i", 0.0786, 0.6651, 0.786], ["C", "2i", 0.1136, 0.5042, 0.7163], ["C", "2i", 0.1877, 0.2064, 0.5937], ["C", "2i", 0.2898, 0.4693, 0.6283], ["C", "2i", 0.3248, 0.3218, 0.5671], ["C", "2i", 0.3034, 0.8817, 0.6857], ["C", "2i", 0.3647, 0.7761, 0.8549], ["C", "2i", 0.3709, 0.685, 0.0321], ["C", "2i", 0.4869, 0.222, 0.0282], ["C", "2i", 0.48, 0.8723, 0.8015], ["O", "2i", 0.2366, 0.1434, 0.9638], ["O", "2i", 0.2726, 0.0385, 0.1538]], "relaxed_in": "r²SCAN+rVV10", "before_relaxation": {"source": "a measured one from the Crystallography Open Database", "space_group": "P-1", "cell": {"a": 4.912, "b": 9.969, "c": 11.887, "alpha": 110.97, "beta": 99.04, "gamma": 98.25}, "sites": [["Cu", "1a", 0, 0, 0], ["H", "2i", 0.0032, 0.2968, 0.2699], ["H", "2i", 0.0197, 0.3283, 0.1509], ["H", "2i", 0.0838, 0.8209, 0.2982], ["H", "2i", 0.1314, 0.5821, 0.1991], ["H", "2i", 0.1707, 0.9314, 0.7135], ["H", "2i", 0.1893, 0.1281, 0.5583], ["H", "2i", 0.2074, 0.7134, 0.046], ["H", "2i", 0.2689, 0.7953, 0.6284], ["H", "2i", 0.3425, 0.5841, 0.9749], ["H", "2i", 0.3857, 0.5548, 0.6193], ["H", "2i", 0.4226, 0.3158, 0.5179], ["H", "2i", 0.4519, 0.9542, 0.6693], ["H", "2i", 0.4947, 0.2995, 0.8942], ["C", "2i", 0.0098, 0.2545, 0.6841], ["C", "2i", 0.0167, 0.6012, 0.2557], ["C", "2i", 0.0951, 0.6705, 0.7895], ["C", "2i", 0.1224, 0.5135, 0.7222], ["C", "2i", 0.1726, 0.2243, 0.5995], ["C", "2i", 0.2882, 0.4799, 0.6365], ["C", "2i", 0.311, 0.3362, 0.5758], ["C", "2i", 0.3314, 0.8907, 0.6944], ["C", "2i", 0.3779, 0.7796, 0.8571], ["C", "2i", 0.381, 0.6859, 0.0296], ["C", "2i", 0.4811, 0.2205, 0.03], ["C", "2i", 0.4928, 0.8771, 0.8073], ["O", "2i", 0.2361, 0.1432, 0.9668], ["O", "2i", 0.2634, 0.0345, 0.1482]]}}, "values": {"formation_energy_eV_per_atom": -0.179, "energy_above_hull_meV_per_atom": 160, "cohesive_energy_eV_per_atom": 4.93, "band_gap_eV": 1.75, "gap_is_direct": false, "least_direct_gap_eV": 2.03, "density_g_per_cm3": 1.52, "volume_Å3_per_atom": 8.77, "magnetic_order": "ferromagnetic", "kind_of_order_is_decided_in_this_method": false, "net_moment_μB_per_formula_unit": 1.0, "covalent_groups_of_non_metals_per_formula_unit": {"C12H13O2": 2}, "dimensions_of_bonding": 0, "is_polar": false, "nearest_neighbours_Å": {"H–C": 1.08, "C–O": 1.27, "C–C": 1.39, "Cu–O": 1.9}, "neighbours": {"Cu": "4 O at 1.90 Å [CuO₄ square]", "H1, H2, H3, H4, H5, H6, H7, H8, H9, H10, H11, H12 and H13": "1 C at 1.08 to 1.10 Å", "C1, C2, C5, C6 and C7": "1 H at 1.08 to 1.09 Å and 2 C at 1.39 to 1.40 Å (C–C–C 120 to 121°)", "C3": "2 H at 1.09 Å (105° apart) and 2 C at 1.51 and 1.52 Å (C–C–C 113°)", "C4 and C9": "3 C at 1.39 to 1.52 Å", "C8 and C10": "3 H at 1.09 to 1.10 Å and 1 C at 1.50 Å", "C11 and C12": "1 O at 1.27 to 1.28 Å and 2 C at 1.41 to 1.50 Å", "O1 and O2": "1 C at 1.27 to 1.28 Å and 1 Cu at 1.90 Å (C–O–Cu 127°)"}, "lowest_mixture_of_other_formulas": [{"formula": "CH4", "space_group": "I-43m", "share_of_atoms": 0.409, "formation_energy_eV_per_atom": -0.258, "structure_is_from": "the Materials Project"}, {"formula": "C", "share_of_atoms": 0.354}, {"formula": "H2O", "space_group": "R-3", "share_of_atoms": 0.218, "formation_energy_eV_per_atom": -1.067, "structure_is_from": "the Materials Project"}, {"formula": "Cu", "share_of_atoms": 0.018}], "energy_above_that_mixture_meV_per_atom": 160}, "measured": ["Measured at an unlisted temperature: a = 4.912 Å, b = 9.969 Å, c = 11.887 Å, α = 110.97°, β = 99.04° and γ = 98.25° (Acta Crystallographica, Section E, 2006; COD 2207866). The relaxed volume is 7.9% smaller. In the measured cell, the relaxed fractional coordinates put every atom but H within 0.20 Å of its measured place, and every H within 0.40 Å. A measured place of H is often rough, above all where it was found with X-rays, which hardly see H and put it too near the atom that it is bonded to."], "notes_on_the_results": {"notes": ["DFT reaches this structure both by itself and after a learned potential has taken the relaxation's first steps. No distortion of lower symmetry was looked for, except any that an order of spins or orbitals brings, so the crystal may be unstable against one.", "The lowest orders that were compared lie within 1 meV per magnetic atom of each other, so in this method the crystal would order only below about 10 K, if at all, unless other pairs of spins couple more strongly.", "Its volume ends 8% smaller than in the measured structure from which it began. The calculation leaves out thermal and zero-point expansion.", "The strongest bonds, judged by their lengths, form separate CuH₂₆C₂₄O₄ groups, and the shortest contact between those is H–H at 2.18 Å. Between atoms other than H it is C–O at 3.10 Å.", "The magnetic order is undecided, since the lowest states are too close to rank with confidence.", "The band gap runs from the top of the valence bands at the zone-boundary point k = (−0.5, 0.5, 0.5) in the majority spin to the bottom of the conduction bands at the zone-boundary point k = (0, 0, 0.5) in the other. The least direct gap within one spin lies at the zone-boundary point k = (0, 0, 0.5). Here k is in the reciprocal axes of the conventional cell."]}, "run_times": {"relaxation_and_ground_state": ["The learned potential PET-MAD, first guess at the structure, which DFT may not use (55 atoms): 25 s on 4 vCPUs (Intel Xeon).", "r²SCAN+rVV10 single point, 14 runs: from 6 s (55 atoms, 16 k-points, light settings) to 17 s (55 atoms, 24 k-points, spin-polarised) on 16 vCPUs (AMD EPYC), summing to 2.7 min.", "r²SCAN+rVV10 relaxation, 5 runs (spin-polarised): from 31 s (55 atoms, 16 k-points, 10 steps) to 65 s (55 atoms, 24 k-points, 12 steps) on 16 vCPUs (AMD EPYC), summing to 3.7 min.", "r²SCAN+rVV10 single point with band energies, 2 runs (55 atoms, 96 k-points, spin-polarised): 33 s (bands at 15 k-points) and 52 s (bands at 71 k-points) on 16 vCPUs (AMD EPYC).", "Together these used 2.1 vCPU-hours."]}}